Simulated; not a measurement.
{"formula": "Sn3O2F2", "space_group": "Pnma", "property": "Mössbauer parameters", "of": {"nucleus": "119Sn"}, "method": {"name": "r²SCAN+rVV10", "program": "dft", "known_error": "In our tests its isomer shifts missed 27 measured ones by 0.12 mm/s on average, and its splittings were typically a quarter off, and too large for tin(II)."}, "notes": ["The parameters are for atoms at rest. Velocities are for the γ ray of 23.87 keV. The splitting has the sign of eQVzz, for the excited level's tabulated quadrupole moment Q of −132 mb (Stone, IAEA, INDC(NDS)-0833, 2021). A site's number counts its element's sites in the structure's order.", "The isomer shift is against CaSnO₃ or SnO₂, from the density at the nucleus by a straight line that is fitted to the measured shifts of 27 sites. How well it ranks similar crystals hasn't been tested.", "Spin–orbit coupling is left out, which can move the gradients at and beside Sn. In our tests it moved some heavy elements' by next to nothing, and Bi's in Bi₂Se₃ by over half.", "The remaining notes are on the crystal's structure and ground state.", "The gap in r²SCAN+rVV10 is typically 20 to 30% too narrow, by our tests."], "structure": {"cell": {"a": 15.859, "b": 5.469, "c": 6.443}, "sites": [["Sn", "4c", 0.0272, 0.25, 0.1712], ["Sn", "4c", 0.1063, 0.25, 0.6788], ["Sn", "4c", 0.3262, 0.25, 0.5497], ["O", "8d", 0.0812, 0.5, 0.9292], ["F", "4c", 0.276, 0.25, 0.2597], ["F", "4c", 0.4749, 0.25, 0.831]], "relaxed_in": "r²SCAN+rVV10", "starting_structure": "a calculated one from the Alexandria database"}, "values": {"sites": {"Sn1": {"isomer_shift_mm_per_s": 3.22, "quadrupole_splitting_mm_per_s": 1.49, "Vzz_1e21_V_per_m2": -18.0, "asymmetry": 0.06, "Vzz_axis": "at 55° to its shortest bond (to O)"}, "Sn2": {"isomer_shift_mm_per_s": 3.11, "quadrupole_splitting_mm_per_s": 2.37, "Vzz_1e21_V_per_m2": -28.5, "asymmetry": 0.06, "Vzz_axis": "at 52° to its shortest bond (to F)"}, "Sn3": {"isomer_shift_mm_per_s": 2.99, "quadrupole_splitting_mm_per_s": 2.36, "Vzz_1e21_V_per_m2": -28.3, "asymmetry": 0.18, "Vzz_axis": "at 52° to its shortest bond (to F)"}}, "mean_isomer_shift_mm_per_s": 3.11}, "ground_state": {"method": "r²SCAN+rVV10", "program": "dft", "energy_above_hull_meV_per_atom": 110, "magnetic_order": "none"}, "notes_on_the_results": {"notes": ["By Löwdin's projections, Sn1's valence shell holds 1.65 s and 1.42 p electrons, of which the p orbital along the axis of Vzz holds 0.64 electrons, and the two across it 0.39 each on average; Sn2's valence shell holds 1.68 s and 1.37 p electrons, of which the p orbital along the axis of Vzz holds 0.65 electrons, and the two across it 0.36 each on average; Sn3's valence shell holds 1.67 s and 1.34 p electrons, of which the p orbital along the axis of Vzz holds 0.65 electrons, and the two across it 0.34 each on average. These counts move charge from anions to cations, so they compare only between sites with like neighbours, and to about 0.03 electron. In our tests such counts followed large changes of a gradient, but not always those of about 10%. In a few test crystals an s electron was worth about +3.6 mm/s of shift, and a p electron −0.4.", "The remaining notes are on the crystal's structure and ground state.", "Another structure of this formula, one from the Materials Project in space group Pnma too but with its atoms arranged differently, lies 25 meV per atom below the crystal."]}, "run_times": {"this_property": ["r²SCAN+rVV10 single point with electric field gradients (28 atoms, 72 k-points): 24 s on 16 vCPUs (Intel Xeon).", "r²SCAN+rVV10 single point (28 atoms, 72 k-points): 30 s on 16 vCPUs (Intel Xeon).", "Together these used 14 vCPU-minutes."]}}